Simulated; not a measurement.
{"formula": "(AsCl4)(AsF6)", "space_group": "P4/n", "property": "relaxed structure and formation energy", "method": {"name": "r²SCAN+rVV10", "program": "dft", "known_error": "On crystals of molecules or chains in our tests, it missed measured formation enthalpies by 0.07 eV per atom and volumes by 3% on average; but in 131 F-rich crystals, r²SCAN+rVV10, mostly without a U, made every volume smaller than the measured one, by 6% on average. Its competing phases and elements may have used any of our builds. Put on one zero, their energies agreed within 0.13 meV per atom in nine of ten, but about one magnetic run in fifty ended in another state."}, "notes": ["A learned potential took the relaxation's first steps, and DFT finished it. No distortion of lower symmetry was looked for, except any that an order of spins or orbitals brings, so the crystal may be unstable against one.", "The hull is built from a list of measured and predicted phases of these elements, in the same method. Most of those were relaxed by a learned potential and then loosely by DFT, which in a few left the potential's cell as it was.", "The cohesive energy is relative to free atoms, and not to free molecules.", "A label such as As1 counts that element's sites, in the structure's order.", "The formation energy is relative to grey As, Cl₂ molecules and F₂ molecules.", "Our list of phases has no other structure of this formula, so none was compared.", "In a crystal of molecules, the gap in r²SCAN+rVV10 was typically 35 to 45% narrower than by G₀W₀ in our tests."], "values": {"formation_energy_eV_per_atom": -1.692, "energy_above_hull_meV_per_atom": 0, "cohesive_energy_eV_per_atom": 3.08, "band_gap_eV": 3.66, "gap_is_direct": false, "least_direct_gap_eV": 3.69, "density_g_per_cm3": 3.02, "volume_Å3_per_atom": 18.58, "magnetic_order": "none", "dimensions_of_bonding": 0, "is_polar": false, "nearest_neighbours_Å": {"As–F": 1.72, "As–Cl": 2.07}, "neighbours": {"As1": "4 Cl at 2.07 Å [AsCl₄ tetrahedron]", "As2": "6 F (1 at 1.72, 4 at 1.74 and 1 at 1.75 Å) [AsF₆ octahedron]", "Cl": "1 As at 2.07 Å", "F1": "1 As at 1.72 Å", "F2": "1 As at 1.75 Å", "F3": "1 As at 1.74 Å"}, "lowest_mixture_of_other_formulas": [{"formula": "As2F8", "space_group": "P2_1/m", "share_of_atoms": 0.625, "formation_energy_eV_per_atom": -2.279, "structure_is_by_analogy": true}, {"formula": "Cl2", "space_group": "Cmce", "share_of_atoms": 0.208, "formation_energy_eV_per_atom": -0.207, "structure_is_from": "the Materials Project"}, {"formula": "AsCl3", "space_group": "P2_12_12_1", "share_of_atoms": 0.167, "formation_energy_eV_per_atom": -0.905, "structure_is_from": "the Materials Project"}], "energy_above_that_mixture_meV_per_atom": -74}, "structure": {"origin_choice": 2, "cell": {"a": 8.537, "c": 6.118}, "sites": [["As", "2a", 0.25, 0.75, 0], ["As", "2c", 0.25, 0.25, 0.3168], ["Cl", "8g", 0.059, 0.7063, 0.2001], ["F", "2c", 0.25, 0.25, 0.0354], ["F", "2c", 0.25, 0.25, 0.6024], ["F", "8g", 0.0593, 0.3233, 0.3193]], "relaxed_in": "r²SCAN+rVV10", "before_relaxation": {"source": "a measured one from the Crystallography Open Database", "space_group": "P4/n", "origin_choice": 2, "cell": {"a": 8.75, "c": 6.23}, "sites": [["As", "2a", 0.25, 0.75, 0], ["As", "2c", 0.25, 0.25, 0.3278], ["Cl", "8g", 0.0655, 0.7167, 0.185], ["F", "2c", 0.25, 0.25, 0.0584], ["F", "2c", 0.25, 0.25, 0.6033], ["F", "8g", 0.0619, 0.3284, 0.3252]]}}, "measured": ["Measured at an unlisted temperature: a = 8.750 Å and c = 6.230 Å (Preiss, Zeitschrift für anorganische und allgemeine Chemie 380, 45, 1971; COD 1538500). The relaxed volume is 6.5% smaller. In the measured cell, the relaxed fractional coordinates put every atom within 0.15 Å of its measured place. One As atom's 4 nearest Cl in the measured crystal lie at a mean of 2.00 Å, and in the relaxed one the same atoms lie at a mean of 2.07 Å. Either the calculation or the measurement may be at fault, since published coordinates are often much less sure than the cell."], "notes_on_the_results": {"notes": ["Its volume ends 7% smaller than in the measured structure from which it began. The calculation leaves out thermal and zero-point expansion.", "The strongest bonds, judged by their lengths, form separate AsF₆ and AsCl₄ groups, and the shortest contact between those is F–F at 2.65 Å. That joins two of one kind of part, and not parts of different kinds.", "No moments survive from a start with parallel spins.", "The band gap is indirect, from Z to Γ. The least direct gap lies at Z."]}, "run_times": {"relaxation_and_ground_state": ["r²SCAN+rVV10 single point (24 atoms, 24 k-points, spin-polarised): 5 s on 16 vCPUs (AMD EPYC).", "r²SCAN+rVV10 relaxation, 2 runs (24 atoms): 8 s (90 k-points, 2 steps) and 16 s (24 k-points, 8 steps) on 16 vCPUs (AMD EPYC).", "r²SCAN+rVV10 single point with band energies (24 atoms, 24 k-points, bands at 27 k-points): 11 s on 16 vCPUs (AMD EPYC).", "r²SCAN+rVV10 single point with band energies (24 atoms, 24 k-points, bands at 6 k-points): 13 s on 4 vCPUs (AMD EPYC).", "Together these used 12 vCPU-minutes."]}}